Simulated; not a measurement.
{"formula": "Fr2RbGdCl6", "space_group": "Fm-3m", "property": "band gap", "method": {"name": "HSE06, without phonons or spin–orbit coupling, but for the values that name the coupling", "program": "dft", "known_error": "In our tests on 19 halides to which it gave over 6 eV, HSE06 was 2 eV narrower than the measured gap on average."}, "notes": ["That is with the moments along c, and is only an estimate, since a magnet's band edges may be other states in the two methods.", "The remaining notes are on the crystal's structure and ground state.", "Nearly all the compounds of Fr from which the hull is built are copies of like elements' compounds, so a missing competing phase is likelier than usual.", "r²SCAN+rVV10 can choose the wrong magnetic order, or give one to a crystal that really has none."], "caution": "The crystal's structure or ground state is in some doubt; see the notes after the results.", "structure": {"cell": {"a": 11.393}, "sites": [["Fr", "8c", 0.25, 0.25, 0.25], ["Rb", "4a", 0, 0, 0], ["Gd", "4b", 0.5, 0.5, 0.5], ["Cl", "24e", 0.2678, 0, 0]], "relaxed_in": "r²SCAN+rVV10", "starting_structure": "a guess, made by putting other elements into another crystal's structure, with its cell estimated from like compounds, by learned potentials and a fit to DFT's volumes"}, "values": {"band_gap_eV": 6.17, "gap_type": "direct", "valence_top_at": "Γ", "conduction_bottom_at": "Γ", "least_direct_gap_eV": 6.17, "band_gap_with_spin_orbit_eV": 6.02}, "ground_state": {"method": "r²SCAN+rVV10", "program": "dft", "energy_above_hull_meV_per_atom": 25, "band_gap_eV": 4.66, "band_gap_with_spin_orbit_eV": 4.51, "magnetic_order": "ferromagnetic", "kind_of_order_is_decided_in_this_method": false}, "notes_on_the_results": {"notes": ["Both edges belong to the majority spin.", "The gap with spin–orbit coupling is HSE06's, less the 0.15 eV that the coupling takes from the gap in r²SCAN+rVV10 on this structure.", "The remaining notes are on the crystal's structure and ground state.", "The magnetic order is undecided, since the lowest states are too close to rank with confidence. The spins lie 8.1 Å or more apart and hardly couple, so they would be paramagnetic at all but the lowest temperatures."]}, "run_times": {"this_property": ["HSE06 single point with band energies (10 atoms, 16 k-points, bands at 2 k-points, spin-polarised): 29 s on 16 vCPUs (Intel Xeon)."]}}